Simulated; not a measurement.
{"formula": "La6AlSb2", "space_group": "P-62m", "property": "magnetic ground state among collinear orders", "method": {"name": "r²SCAN+rVV10", "program": "dft", "known_error": "On metals with no moment on V to Ni or in an f shell in our tests, it told rightly whether a magnet has a net moment or is an antiferromagnet in 4 of 7, gave moments to 7 of 18 that have no magnetic order, and made weak magnets' moments several times too large. Its competing phases and elements may have used any of our builds. Put on one zero, their energies agreed within 0.13 meV per atom in nine of ten, but about one magnetic run in fifty ended in another state."}, "notes": ["The moments are spins alone, and a site's is that within a sphere whose radius is about 0.4 of its atom's shortest bond.", "A label such as La1 counts that element's sites, in the structure's order.", "The values with spin–orbit coupling rest on a further run, with no atom moved and the spins started along c. All the others leave it out.", "r²SCAN+rVV10 can give a metal moments that are too large, or that the real one lacks, and can choose the wrong order."], "caution": "Some of these results are doubtful; see the notes after them.", "structure": {"cell": {"a": 8.663, "c": 4.62}, "sites": [["La", "3f", 0.4125, 0, 0], ["La", "3g", 0.7523, 0, 0.5], ["Al", "1a", 0, 0, 0], ["Sb", "2d", "1/3", "2/3", 0.5]], "relaxed_in": "r²SCAN+rVV10", "starting_structure": "a calculated one from the Alexandria database"}, "values": {"magnetic_order": "ferromagnetic", "kind_of_order_is_decided_in_this_method": true, "net_moment_μB_per_formula_unit": 6.32, "magnetisation_T": 0.25, "site_moments_μB": {"La1": 0.53, "La2": 0.36, "Al": -0.09}, "spin_polarisation_at_fermi_level_percent": -21, "with_spin_orbit": {"sizes_of_spin_moments_μB": {"La": {"from": 0.36, "to": 0.52}}, "net_spin_moment_μB_per_formula_unit": 6.24}, "without_it_on_the_same_k_points": {"sizes_of_spin_moments_μB": {"La": {"from": 0.36, "to": 0.52}}, "net_spin_moment_μB_per_formula_unit": 6.25}, "list_of_orders": [{"order": "parallel spins", "energy_meV_per_magnetic_atom": 0}, {"order": "spins opposed in all of the La2–La2 pairs at 3.72 Å, none of the La1–La2 pairs at 3.74 Å, 1/3 of the La1–La1 pairs at 4.53 Å and none at 4.62 Å (0.2 to 0.5 μB on only 5/6 of the La)", "energy_meV_per_magnetic_atom": 12.7}, {"order": "spins opposed in none of the La2–La2 pairs at 3.72 Å, 2/3 of the La1–La2 pairs at 3.74 Å, 2/3 of the La1–La1 pairs at 4.53 Å and none at 4.62 Å (0.3 μB on La)", "energy_meV_per_magnetic_atom": 14.7}]}, "ground_state": {"method": "r²SCAN+rVV10", "program": "dft", "energy_above_hull_meV_per_atom": 22}, "notes_on_the_results": {"notes": ["By their coarse meshes of k-points, the list's energies can be several meV off.", "The polarisation is averaged over about 0.1 eV, and is negative since it favours the minority spin.", "This is the lowest state found from 12 collinear starts. The list's distances and energies, per La, are from rougher runs with fewer k-points, on the structure relaxed from parallel spins. With the two compared states relaxed and with the full k-points, the best other state lies 5.9 meV per La higher. The list leaves out further states, from +15.5 up.", "The best other state, which lay at +12.7 meV per La in the rougher runs, has relaxed into a structure that differs from the ground state's by a strain of up to 1.5% and shifts of up to 0.11 Å. A start with parallel spins that is relaxed from there reaches no clearly lower form."]}}